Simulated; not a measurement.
{"fragment": "Ni(cyclo[C(CHCH3)CHCHCHCH])(EtCp)", "formula": "NiC14H17", "abbreviations": {"EtCp": "ethylcyclopentadienyl, C7H9"}, "face": "NiSi₂(111)", "about": "Part of a network of reactions for the thermal atomic layer deposition of NiSi2 on itself. The slab was cut from the crystal at rev-vdW-DF2's lattice (a = 5.437 Å), and is 10.9 Å thick, with its lowest 50% of atoms held and Si outermost. In rev-vdW-DF2 it had the lowest surface energy of 18 endings of 9 low-index faces that aren't polar, each in its smallest cell, at chemical potentials midway between those of the film's equilibria with its two neighbouring solids. In rev-vdW-DF2's tests of this slab with Cl, CO and an adatom, a finer k-mesh than the energies' moved an energy of adsorption by up to 0.02 eV (2.5%), a wider cell (where the site was the same) by 0.009 eV (1.1%), and more held layers by 0.01 eV (1.2%), where the percentages are of those energies' mean size.", "method": "Plane-wave PAW DFT. rev-vdW-DF2 made the structures and vibrations, from starts that learned potentials proposed, and r²SCAN+rVV10, optB88-vdW and RPBE are single points on those structures. optB88-vdW is close kin to rev-vdW-DF2, so their agreement shows little, and RPBE has no dispersion, so it binds large fragments too weakly. A star marks what is adsorbed. Each fragment is alone in its cell on a clean face, where a film that grows is crowded and rough. Energies are electronic, with no zero-point energy unless they say so. The slab is Ni48Si96, with its lowest 72 atoms held, in a cell of 1.54 nm² by 30 Å, with a dipole correction. Its k-mesh is 2×2 shifted for structures and 2×2 shifted for energies, which are extrapolated from a Gaussian smearing of 0.2 eV. Each energy had a search for lower electronic states. rev-vdW-DF2's also tested for a magnet, and the other methods have spin only where it found one. Free molecules and solids were relaxed in rev-vdW-DF2 too, in cells and meshes of their own, and each method has one cutoff for them and the slab. Atoms count as bonded within 1.22 times the sum of their covalent radii plus 0.1 Å, and hollows of different stacking aren't told apart. Wavenumbers are with the slab held still, so by the reduced mass the stretch of a bond to one of its atoms is too low, by up to about half where that atom is much the lighter.", "search": "The learned potential PET-MAD relaxed 112 starts, which were made by docking it at random sites. It then tried 96 changes to the lowest. Another learned potential relaxed 144 more starts. DFT relaxed 6 of the proposed structures. Its state came from none of those searches' starts, but from a second search or a saddle's descent.", "known_errors": ["Against 9 binding energies of H, O and small molecules on Ru, Rh and Ir, derived from measurements, the mean absolute error was 0.33 eV (29% of the mean size) in rev-vdW-DF2, 0.49 (43%) in r²SCAN+rVV10, 0.33 (29%) in optB88-vdW and 0.29 (25%) in RPBE. In rev-vdW-DF2, all of them were too strong. RPBE's error is mostly that of NH₃ and two alkanes, which it binds too weakly or not at all. In rev-vdW-DF2, 7 differences between them of over 0.2 eV (0.61 on average) were 25% off, and 100% had the right sign. So rev-vdW-DF2 missed our pass mark (0.2 eV and 25%, with differences under 50% off and 85% right in sign). Trends between faces are barely tested. No measured case had a halogen, a precursor or a large ligand, or was on Mo or a compound.", "In all 26 whole reactions that were checked against tabulated enthalpies (of metal halides, carbonyls and RuO₄), all four methods put the way from the gaseous precursor to the film too far uphill, by a mean 1.6 to 1.9 eV a molecule (47% to 57% of the mean size). Their spread doesn't show this error, and how it's shared among the steps is unknown.", "A random 75 early fragments were searched again, about three times as hard and from another seed. In rev-vdW-DF2 that found a state over 0.1 eV lower (3% of a mean formation energy) in 6 of them, by at most 0.8 eV. The larger ones among them had had about 50 to 65 starts on PET-MAD, where later ones have 112."], "first_starts_that_became_something_else_on_PET-MAD": {"Ni(cyclo[C(CHCH3)CHCHCHCH])* + (EtCp)*": 2, "Ni([CH3][CH]1[C]2[CH][CH][CH]1[CH]2)(EtCp)*": 2, "Ni(cyclo[C(CHCH3)CCHCHCH])(EtCp)* + H*": 1}, "formation_energy_eV": {"reaction": "Ni(solid) + 14 CH4(g) → Ni(cyclo[C(CHCH3)CHCHCHCH])(EtCp)* + 19.5 H2(g)", "rev-vdW-DF2": 12.34, "r²SCAN+rVV10": 13.95, "optB88-vdW": 12.12, "RPBE": 16.44, "range": "4.32 eV, 32% of their mean size (1.83 eV without RPBE)", "signs": "agree"}, "in_rev-vdW-DF2": {"bonded": "Ni to 1 Ni and 2 Si; C to 1 Si (×3)", "bonds_to_the_slab_Å": {"Ni1–Si(s)": [2.32, 2.39], "Ni1–Ni(s)": [2.6], "C14–Si(s)": [1.94], "C22–Si(s)": [2.0], "C25–Si(s)": [1.99]}, "own_bonds_Å": {"C2–C6": 1.53, "C6–C9": 1.5, "Ni1–C10": 2.17, "C9–C10": 1.47, "Ni1–C12": 2.14, "C10–C12": 1.41, "C12–C14": 1.51, "C9–C16": 1.36, "C14–C16": 1.49, "C18–C22": 1.53, "C22–C24": 1.49, "C24–C25": 1.49, "C25–C27": 1.47, "Ni1–C29": 2.29, "C27–C29": 1.38, "C24–C31": 1.4, "C29–C31": 1.45}, "bader_charge_e": -1.59, "bader_charges_e": {"Ni1": 0.15, "C2": 0.03, "C6": 0.07, "C9": -0.01, "C10": -0.11, "C12": -0.11, "C14": -0.57, "C16": -0.06, "C18": 0.02, "C22": -0.5, "C24": -0.03, "C25": -0.52, "C27": -0.06, "C29": -0.1, "C31": -0.09}, "work_function_eV": {"clean": 4.74, "with_it": 4.06}, "d_band_centre_of_the_bonded_atoms_when_clean_eV": -2.66, "largest_move_of_a_slab_atom_Å": 0.21, "poses_and_their_eV_above_it_on_the_structures_mesh": [["Ni to 1 Ni and 2 Si; C to 1 Si (×3)", 0.0], ["Ni to 1 Ni and 2 Si; C to 1 Si (×3)", 0.17], ["Ni to 1 Si; C to 1 Si (×2)", 1.14], ["Ni to 1 Si; C to 1 Si (×2)", 1.21], ["C to 1 Si (×2)", 1.22]], "structure_Å": "Ni1 0.00 0.00 1.60; C2 -2.70 -2.49 3.43; H3 -2.84 -2.84 2.40; H4 -2.67 -1.39 3.40; H5 -3.58 -2.79 4.02; C6 -1.41 -3.08 4.03; H7 -1.32 -2.75 5.08; H8 -1.49 -4.18 4.05; C9 -0.18 -2.68 3.28; C10 0.39 -1.33 3.27; H11 0.25 -0.65 4.10; C12 1.50 -1.31 2.40; H13 2.35 -0.63 2.50; C14 1.71 -2.71 1.90; H15 2.73 -3.07 2.14; C16 0.62 -3.49 2.53; H17 0.46 -4.56 2.36; C18 2.40 4.26 2.82; H19 3.07 5.12 2.63; H20 2.96 3.35 2.57; H21 2.17 4.23 3.90; C22 1.12 4.38 1.99; H23 0.63 5.35 2.19; C24 0.13 3.30 2.23; C25 -1.31 3.34 1.88; H26 -1.84 4.30 1.94; C27 -1.93 2.18 2.55; H28 -2.99 1.97 2.55; C29 -0.93 1.43 3.13; H30 -1.13 0.62 3.82; C31 0.34 2.10 2.93; H32 1.29 1.81 3.39; Ni(s) -0.52 0.94 -0.77; Si(s) 1.64 0.85 0.09; Si(s) -1.51 -0.99 0.14; Si(s) 1.70 -2.90 -0.03; Si(s) 1.60 4.66 0.08; Si(s) -1.57 2.89 -0.04"}, "run_times": ["a search for a fragment's poses with the learned potential PET-MAD (176 atoms): 1,610 s on 16 vCPUs (AMD EPYC).", "relaxations with a learned potential, and not DFT (176 atoms): 45 s on one shared H100.", "rev-vdW-DF2 relaxation of a slab, 7 runs (144 to 176 atoms): 56 to 2,385 s each on 16 vCPUs (AMD EPYC, Intel Xeon, Intel Xeon Platinum 8488C).", "rev-vdW-DF2 single point on a slab, with a search for lower electronic states, 3 runs (144 to 176 atoms): 43 to 1,002 s each on 16 vCPUs (AMD EPYC, Intel Xeon Platinum 8488C).", "r²SCAN+rVV10 single point on a slab, with a search for lower electronic states, 2 runs (144 to 176 atoms): 229 to 547 s each on 16 vCPUs (AMD EPYC, Intel Xeon Platinum 8488C).", "optB88-vdW single point on a slab, with a search for lower electronic states, 2 runs (144 to 176 atoms): 49 to 155 s each on 16 vCPUs (AMD EPYC, AMD EPYC 9755).", "RPBE single point on a slab, with a search for lower electronic states, 2 runs (144 to 176 atoms): 35 to 117 s each on 16 vCPUs (AMD EPYC, AMD EPYC 9755).", "rev-vdW-DF2 force constants of an adsorbate by finite differences in the DFT code, 6 runs (176 atoms): 2,121 to 4,450 s each on 16 vCPUs (AMD EPYC 9755)."]}